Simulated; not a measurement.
{"formula": "Sr2AuSn", "space_group": "P2_1/m", "property": "electric field gradients and quadrupole couplings", "method": {"name": "r²SCAN", "program": "dft", "known_error": "These runs use's own PAW data, which differ from the ground state's."}, "notes": ["The gradients are for atoms at rest. Vzz is the tensor's principal value of largest size. A coupling is the size of eQVzz/h, for the isotope's tabulated quadrupole moment Q (Stone, IAEA, INDC(NDS)-0833, 2021). A site's number counts its element's sites in the structure's order.", "Spin–orbit coupling is left out, which can move the gradients at and beside Au and Sn. In our tests it moved some heavy elements' by next to nothing, and Bi's in Bi₂Se₃ by over half."], "caution": "Some of these results are doubtful; see the notes after them.", "values": {"sites": {"Sr1": {"Vzz_1e21_V_per_m2": -1.99, "asymmetry": 0.61, "isotope": "87Sr", "quadrupole_coupling_size_MHz": 14.7, "highest_NQR_line_MHz": 2.37}, "Sr2": {"Vzz_1e21_V_per_m2": 2.11, "asymmetry": 0.64, "isotope": "87Sr", "quadrupole_coupling_size_MHz": 15.6, "highest_NQR_line_MHz": 2.51}, "Au": {"Vzz_1e21_V_per_m2": 36.5, "asymmetry": 0.76, "Vzz_axis": "at 89° to its shortest bond (to Sn)", "isotope": "197Au", "quadrupole_coupling_size_MHz": 483, "highest_NQR_line_MHz": 263}, "Sn": {"Vzz_1e21_V_per_m2": -9.99, "asymmetry": 0.65}}}, "structure": {"cell": {"a": 6.322, "b": 4.818, "c": 9.033, "beta": 109.52}, "sites": [["Sr", "2e", 0.1991, 0.25, 0.4225], ["Sr", "2e", 0.7222, 0.25, 0.9357], ["Au", "2e", 0.1619, 0.25, 0.7852], ["Sn", "2e", 0.6379, 0.25, 0.2863]], "relaxed_in": "r²SCAN", "starting_structure": "a calculated one from the Alexandria database"}, "ground_state": {"method": "r²SCAN", "program": "dft", "energy_above_hull_meV_per_atom": 54, "magnetic_order": "none"}, "notes_on_the_results": {"notes": ["By Löwdin's projections in the DFT code, Au's d orbitals hold 9.68 electrons, and dxy + dx²−y² − (dxz + dyz)/2 − dz² is −0.04, with z along the axis of Vzz. These counts move charge from anions to cations, so they compare only between sites with like neighbours, and to about 0.03 electron. A positive imbalance makes Vzz more positive, but uneven p orbitals, which aren't counted, often outweigh it.", "The gradient at Au is less sure than the known error says. Those of linear gold(I) were 11 to 38% too small, and those of square-planar gold(III) up to 1.9 mm/s off, most of all where the measured one is near zero.", "At Sr1, Sr2 and Sn, a coarser mesh of k-points may change the gradient by up to a quarter, or by 0.04 × 10²¹ V/m² where it is small."]}, "run_times": {"this_property": ["r²SCAN single point with electric field gradients (8 atoms, 1,560 k-points): 41 s on 16 vCPUs (Intel Xeon).", "r²SCAN single point with electric field gradients on a coarser k-mesh as a check (8 atoms, 756 k-points): 2.6 min on 4 vCPUs (Intel Xeon).", "r²SCAN single point (8 atoms, 350 k-points): 21 s on 16 vCPUs (Intel Xeon).", "Together these used 27 vCPU-minutes."]}}